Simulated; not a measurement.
{"formula": "Sr2AuGa7", "space_group": "P-4m2", "property": "orbital make-up of the electronic states", "method": {"name": "r²SCAN, with Löwdin's projections of the states", "program": "our DFT code", "known_error": "In our tests on 61 crystals, our DFT code and VASP agreed within 0.05 eV on a centre and 1 point on a share nine times in ten, but another choice of orbitals often changes a share by 10 to 60% of itself, and typically moves a centre by 0.1 eV, or by 0.3 for an early metal's d and 0.7 for a metal's p."}, "notes": ["Our DFT code projects the states on free atoms' orbitals, made orthogonal by Löwdin's method, and our own script averages over energy, so counts and shares are approximate.", "A shell's centre is the mean energy of the middle 80% of its filled states, over all its element's atoms, and its marks are the means around their 10% and 90% points. Its count includes its share of the bonds, so a formally empty shell has one too.", "Energies are from the Fermi level, and states are counted down to −12 eV, or −17 for Ga 4s and Ga 4p. A shell may have gaps between its marks, so its centre is a mean and needn't be a level. Weight in a distant band can pull a mark far out, and the centre too.", "Densities of states are of both spins, and are converged to about 5%, except beside narrow peaks and in dips. Those at the Fermi level are averaged over about 0.1 eV, so beside a steep edge they take in its tail.", "The rest of the states lies in shells that aren't named, such as most elements' outer s, or in no orbital, as between the atoms. Most metals' empty p shells aren't projected on, so their neighbours' counts and shares take in part of that weight.", "The empty d shell of Sr is projected on for the shares, and not for the counts.", "The d shell of Sr is wide enough to take in part of the neighbours' states, so its weight at the Fermi level can be too high.", "These states are calculated without spin–orbit coupling, which would split Au 5d."], "structure": {"cell": {"a": 4.411, "c": 10.77}, "sites": [["Sr", "2g", 0, 0.5, 0.2494], ["Au", "1a", 0, 0, 0], ["Ga", "1b", 0.5, 0.5, 0], ["Ga", "1c", 0.5, 0.5, 0.5], ["Ga", "1d", 0, 0, 0.5], ["Ga", "2g", 0, 0.5, 0.6325], ["Ga", "2g", 0, 0.5, 0.868]], "relaxed_in": "r²SCAN", "starting_structure": "a calculated one from the Alexandria database"}, "values": {"filled_shells": {"Au 5d": {"electrons_per_atom": 9.6, "centre_eV": -4.99, "lower_mark_eV": -6.1, "upper_mark_eV": -3.5}, "Ga 4s": {"electrons_per_atom": 1.1, "centre_eV": -6.6, "lower_mark_eV": -9.8, "upper_mark_eV": -2.1}, "Ga 4p": {"electrons_per_atom": 2.3, "centre_eV": -3.31, "lower_mark_eV": -8.0, "upper_mark_eV": -0.7}}, "states_at_the_fermi_level_per_eV_per_atom": 0.24, "mean_states_per_eV_per_atom_in_ranges_from_the_fermi_level": {"−1.5 to 0 eV": 0.37, "−0.3 to 0 eV": 0.29, "0 to 0.3 eV": 0.29, "0 to 1.5 eV": 0.26}, "shares_at_the_fermi_level_percent": {"Ga 4p": 63, "Sr 4d": 18, "Ga 4s": 9, "Au 5d": 4, "the rest": 6}, "states_at_the_fermi_level_per_eV_per_atom_of_its_element": {"Sr 4d": 0.21, "Au 5d": 0.095, "Ga 4s": 0.029, "Ga 4p": 0.21}}, "ground_state": {"method": "r²SCAN", "program": "our DFT code", "energy_above_hull_meV_per_atom": 20, "magnetic_order": "none"}, "notes_on_the_results": {"notes": ["Within 1.5 eV of the Fermi level the density of states, per eV and atom and averaged over about 0.1 eV, is highest (0.53) at the upper end of that range. Within 1.5 eV of the Fermi level it is lowest (0.085) at +0.80 eV.", "The remaining notes are on the crystal's structure and ground state.", "Another structure of this formula, one built by analogy with a form of Ca₂AuGa₇, in space group P4mm, lies 19 meV per atom below the crystal."]}, "run_times": {"this_property": ["Our DFT code, r²SCAN single point with density of states, 2 runs (10 atoms, 256 k-points, 1,350-point k-mesh for the density of states): 36 to 41 s each on 16 vCPUs (Intel Xeon).", "Of these, the runs added for the analysis of the shells (methods run: r²SCAN) used 9.6 vCPU-minutes.", "Of these, the runs added for the analysis of the Fermi level (methods run: r²SCAN) used 11 vCPU-minutes.", "A calculation may also rest on runs that weren't added for it."]}}